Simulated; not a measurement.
{"formula": "Ca3Al2P4", "space_group": "C2/c", "property": "barrier to an ion's migration", "of": {"ion": "Ca", "charge": 2, "mechanism": "vacancy", "path": "the easiest that leads in all three directions"}, "method": {"name": "r²SCAN in a supercell, on paths from nudged elastic bands in the learned potential PET-MAD", "program": "The DFT code, with UPET 0.3.1 and ASE 3.30 for the paths", "known_error": "For doubly charged ions in crystals without moments we have compared only four barriers with measurements, which plain r²SCAN missed by 0.1 to 0.3 eV, three of them too low."}, "notes": ["The barrier is the least energy, above the lowest form of one isolated vacancy, at which the hops that were found join into one network in three directions. The energy to make the vacancy, its binding to other defects, and zero-point motion are left out.", "The supercell has 72 atoms and repeats every 11.8 Å, with the crystal's lattice held. The vacancy is made by removing Ca²⁺, against a uniform background charge, so no polaron goes with it.", "The potential's own figures and the size corrections come from structures that the learned potential PET-MAD relaxed and DFT didn't. The potential was trained on r²SCAN, and has no notion of charge.", "Each energy has its own size correction, for the strain between the defect and its periodic copies, which the potential finds in a cell of 288 atoms. By a sum over point charges, the charge's interaction with its copies makes the barrier too high by about 0.5 eV divided by the static permittivity, which wasn't calculated.", "An element's sites are numbered in the order in which the structure lists them.", "The search follows a limited number of forms and hops, and can miss a lower path.", "Fixed settings of the search for hops, unless a run says otherwise: BFGS relaxes the defect's forms to 0.015 eV/Å or for 150 steps, whichever comes first. Each hop is first relaxed halfway along, in up to 5 of the roomiest ways past the atoms in between. Only hops that may bear on a barrier, and a few more, get a band, by one of those ways. Another way gets one only if its middle lies below that band's top, so a lower way can be missed. A band starts with 5 to 9 images between its ends, and has springs of 1 eV/Å² and the improved tangent. FIRE moves it to 0.3 eV/Å or for 25 steps, and then, with its top image climbing and looser limits for the others, to 0.04 eV/Å or for 80 steps. A band that passes a resting place is split there. A top image that hasn't settled is then moved on its own, by BFGS. A hop is given up if its ends relax to other places, if over 0.12 eV/Å is left on its top image, or if an atom jumps over 2.2 Å between images. In a larger cell BFGS relaxes each form and saddle to 0.01 eV/Å or for 110 steps, with a saddle kept from moving along its unstable mode, or along its band if none is found. It counts as lost there if its fastest atom's distance to one of its 4 nearest neighbours changes by over 0.3 Å. Any band still running 120 minutes into the search is stopped, and so is any relaxation at 180 minutes.", "Fixed settings of the denser bands in PET-MAD: up to 12 hops that still have no saddle, and may decide the easiest path or the barrier that was asked for, get such bands from two starts, and keep the lower. Those have 7 to 35 images between their ends, whatever number the run has set, and springs of 5 eV/Å². FIRE moves them whole for up to 250 steps, and only then do their top images climb, by BFGS. They are given up 220 minutes into the search, and in this potential the search's other two limits on time are 180 minutes longer than usual.", "Fixed settings of DFT's correction of a hop: it takes up to 10 quasi-Newton steps, which start from the potential's force constants and move no atom over 0.2 Å. They end once the next is predicted to change the energy by under 0.02 eV, or 0.06 after the last that is allowed, and that change is added. A saddle whose first forces reach 0.15 eV/Å (rms) is also tested by a step off it, if any step is left.", "The remaining notes are on the crystal's structure and ground state.", "The gap in r²SCAN is typically 20 to 30% too narrow, by our tests."], "structure": {"cell": {"a": 12.631, "b": 9.821, "c": 6.46, "beta": 90.39}, "sites": [["Ca", "4e", 0, 0.0986, 0.25], ["Ca", "8f", 0.1206, 0.3708, 0.972], ["Al", "8f", 0.2037, 0.124, 0.5892], ["P", "8f", 0.1136, 0.3281, 0.4765], ["P", "8f", 0.1558, 0.0859, 0.9359]], "relaxed_in": "r²SCAN", "starting_structure": "a calculated one from the Materials Project"}, "values": {"barrier_in_all_three_directions_eV": 1.77, "hops_calculated_in_DFT": [{"between": "Ca2 and Ca2", "length_Å": 4.05, "saddle_above_the_lowest_form_eV": 1.77}], "energy_above_the_lowest_form_eV": {"Ca2": 0.0, "Ca1": 0.11}, "neighbours_of_the_moving_ion": {"at_the_limiting_saddle": "2 P at 2.57 Å and 2 Al at 2.96 to 3.43 Å", "nearest_other_atom_there": "P at 3.02 Å", "nearest_P_there_had_they_not_moved": "2.04 to 2.14 Å", "nearest_P_when_it_is_on_its_lattice_site": "6 at 2.84 to 3.29 Å"}, "size_correction_in_the_barrier_eV": -0.07, "by_the_learned_potential_alone": {"barrier_in_all_three_directions_eV": 1.84, "energies_along_the_limiting_hop_without_size_correction_eV": [0.0, 0.14, 0.59, 1.44, 1.91, 1.47, 0.68, 0.21, 0.0], "limiting_hop_bows_by_Å": 0.5}}, "ground_state": {"method": "r²SCAN", "program": "dft", "energy_above_hull_meV_per_atom": 0, "magnetic_order": "none"}, "notes_on_the_results": {"notes": ["As the potential relaxes it, without DFT, the vacancy is lowest at Ca2. It is 0.05 eV higher at Ca1.", "For the lowest vacancy and the other form, DFT's energy is that of a structure which the potential relaxed and DFT didn't, since DFT's forces on it were already small. The path also needs 2 other kinds of hop, with lower saddles, which this calculation left to the potential.", "On the potential's vacancy and saddle, r²SCAN found forces of 0.05 eV/Å (rms). Relaxing the saddle in r²SCAN moved atoms by up to 0.06 Å. That took 1 step for the saddle.", "Of 12 candidate hops, the potential has a finished band for 9. With no correction for the cell's size, it has the limiting hop's top at 1.91 eV. The lowest hops that this calculation left to the potential are one from Ca2 to Ca2, of 4.17 Å along [102], with its top at 0.72 eV; one from Ca2 to Ca1, of 3.57 Å along ⟨1 2 −2⟩, at 0.90 eV; one from Ca2 to Ca2, of 4.11 Å along ⟨012⟩, at 1.22 eV. Those with no finished band include one from Ca2 to Ca1, of 5.58 Å, whose roughly relaxed middle lies at 3.03 eV.", "The easiest path, which crosses the crystal along c, takes 0.96 eV, by a calculation that rests partly on structures which only the potential relaxed.", "In the supercell the potential has 0.90 eV for the saddle that limits its own easiest path, and on the same structures, with no atom moved, a second potential, PET-OMat, has 0.90 eV."]}, "run_times": {"this_property": ["The learned potential PET-MAD, relaxations and nudged elastic bands for a vacancy's hops, then single points of the smaller cell in PET-OMat (71 atoms, at least 9 paths, minima and saddles relaxed again with 287 atoms): 3.4 min on 16 vCPUs (Intel Xeon).", "The learned potential PET-MAD, finite-difference Hessian to precondition DFT's steps, 3 runs (71 atoms): 44 to 54 s each on 4 vCPUs (AMD EPYC), summing to 2.5 min.", "r²SCAN single point, 4 runs (71 atoms, 1 k-point, charged cell): 34 to 39 s each on 4 vCPUs (Intel Xeon), summing to 2.5 min.", "Together these used 73 vCPU-minutes."]}}